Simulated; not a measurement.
{"film": "amorphous SiOₓ with x = 1.75", "guest": "Be", "method": "Plane-wave PAW DFT in our DFT code, at Γ, in fixed periodic cells with one added atom of the guest. Many starts were proposed by a learned potential, and r²SCAN found every structure here, with a cutoff of 330 eV, coarse grids and a held total spin. Energies are single points at those structures, with a free spin and the program's search for lower electronic states, in r²SCAN, r²SCAN+rVV10 and PBEsol at 570 eV, and in HSE06 and DD-PBE0 at 510 eV. (The cutoffs are smooth, and the program's warnings quote their upper ends, 10% higher.) Another method may prefer another site, spin or path than r²SCAN's. DD-PBE0 is PBE0 with 1/ε∞ of exact exchange, here 0.43. A full shell with a wide gap was tested for a magnetic state only in r²SCAN. There is no spin–orbit coupling, and no thermal or zero-point term. A cell's highest filled and lowest empty Kohn–Sham levels are given where they lie at the guest, shifted for its images, which can put them outside the gap.", "cells": "The film is modelled by 5 periodic cells, with no surface, which were chosen from 12 for a low energy and a wide gap. Each was built from chosen groups, with no dangling bond, by Wooten, Winer and Weaire's bond switching on our own rough springs, at a chosen 2.2 g/cm³, so its chemistry is assumed, and a deposited film has more defects. The learned potential PET-MAD-S 1.6 then relaxed each, with or without a brief anneal, and kept whichever of 30 or more local disturbances lowered it, and r²SCAN+rVV10 relaxed it to zero stress. This record uses 2 of them.", "check_against_measurements": "We found no measured energy of solution or charge level to check these against. Ten ions' bonds in silica, two silicate glasses and As₂Se₃ were a mean of 3.7% from those in X-ray absorption, and mostly too long, which missed our mark of 3%. The measured ions have compensating charges nearby, which these lack, and six are in a glass of another composition.", "known_errors": "Cells scatter by a median 0.14 eV, and in 10 trials another seed's first search moved the stablest energy by a mean of 0.15 eV (each about 6% of a typical one), and at worst by 0.65 eV. In cells four times as large, 9 energies at charge +1 moved by a mean of 0.02 eV (about 1%), 16 at +2 by 0.10 eV (2%), and 10 at higher charges by 0.25 eV (5%), and at worst by 0.53 eV. About a tenth of charged sites have a potential that is centred away from the guest, and can be further off. VASP's r²SCAN, at the same structures, differed from 21 energies of solution by a mean of 0.04 eV (1.5%). A search twice as hard found a site over 0.1 eV lower for 16 of 81 charges, and ended that much higher for 3. Real films have rarer and deeper sites, and other defects, than a few small cells do, and their density may differ.", "film_alone": {"atoms_in_a_cell": {"Si": 40, "O": 70}, "density_g_per_cm3": 2.28, "r²SCAN_permittivity_at_Γ_as_a_median_of_three_cells": {"static": 4.16, "optical": 2.35}, "gap_at_Γ_eV": {"r²SCAN": 4.88, "r²SCAN+rVV10": 4.83, "PBEsol": 4.38, "HSE06": 5.78, "DD-PBE0": 8.06}}, "definitions": "An energy of solution is that of moving one atom from its own crystal (hcp Be, relaxed in each semilocal method on a dense mesh), or from the vacuum, to the lowest site found in a cell. Any electrons go to or from the middle of that method's gap. A real contact sets another Fermi level, and each eV higher adds the charge × 1 eV, so a negative energy needn't mean that the metal dissolves. A charge is the whole cell's, and needn't be the guest's oxidation state. Its images are corrected by Kumagai and Oba's scheme. Charges from 0 to +2 were tried. A learned potential relaxed over 100 starts in a cell, in its voids and its bonds, and at each charge r²SCAN relaxed the lowest few and some others. The guest replaces no atom, so a slow reaction with the film could end lower. A charge has values only if r²SCAN leaves no loose electron, hole or spin in the film in at least half of the cells, though the film's own bonds may take up or give a pair of electrons. A level under 0 or over the gap lies in a band. Two of the film's atoms count as bonded up to 0.33 Å over their covalent radii's sum, unless both are Si, Ge, B or P and they share two or more N, O or C neighbours. A bond is listed as broken or made only if their distance also changes by over 0.5 Å, and a metal's contacts with metals, Si or Ge aren't listed.", "stablest_charge_at_mid-gap": {"r²SCAN": "0", "r²SCAN+rVV10": "0", "PBEsol": "0", "HSE06": "0", "DD-PBE0": "0"}, "its_mean_energy_of_solution_eV": {"from_its_crystal": {"r²SCAN": 0.69, "r²SCAN+rVV10": 0.64, "PBEsol": 0.69}, "from_the_free_atom": {"r²SCAN": -3.1, "r²SCAN+rVV10": -3.24, "PBEsol": -3.29, "HSE06": -2.93, "DD-PBE0": -2.84}}, "mean_charge_levels_over_the_valence_edge_eV": {"r²SCAN": {"+2/0": 1.53}, "r²SCAN+rVV10": {"+2/0": 1.52}, "PBEsol": {"+2/0": 1.35}, "HSE06": {"+2/0": 2.11}, "DD-PBE0": {"+2/0": 3.38}}, "methods_agree_on": {"the_stablest_charge": true, "the_sign_from_its_crystal": true, "the_sign_from_the_free_atom": true}, "by_charge": {"0": {"mean_from_its_crystal_eV": {"r²SCAN": 0.69, "r²SCAN+rVV10": 0.64, "PBEsol": 0.69}, "mean_from_the_free_atom_eV": {"r²SCAN": -3.1, "r²SCAN+rVV10": -3.24, "PBEsol": -3.29, "HSE06": -2.93, "DD-PBE0": -2.84}, "r²SCAN_lowest_sites": {"cell 1": {"from_its_crystal_eV": 0.41, "film's_bonds_changed": {"broken": {"Si–O": 2}, "made": {"Si–Si": 1}}, "neighbours_Å": "O 1.48, O 1.49, O 1.84, O 1.87", "cell's_moment_μB": 0, "atoms_within_3.6_Å_of_the_guest_xyz": "O -0.38 -0.17 1.42; O 0.83 -0.93 -0.82; O 0.65 1.71 -0.20; O -1.48 0.77 -0.85; Si -0.76 2.24 -0.85; Si 1.86 -1.98 -0.21; Si -0.46 -0.39 2.98; Si 2.00 2.39 0.48; Si -3.07 0.25 -0.79; O 1.42 -2.57 1.25; O -1.71 -2.65 -0.58; O 3.31 -1.24 0.04"}, "cell 2": {"from_its_crystal_eV": 0.97, "film's_bonds_changed": {"broken": {"Si–O": 1}}, "neighbours_Å": "O 1.47, O 1.78, O 2.16, Si 2.21", "cell's_moment_μB": 0, "highest_filled_level": {"over_the_film's_valence_edge_eV": 0.27, "share_on_the_guest": 0.25}, "atoms_within_3.6_Å_of_the_guest_xyz": "O 0.97 1.04 -0.36; O -0.55 0.20 1.69; O -1.77 1.23 -0.18; Si -0.02 -1.99 -0.96; Si -1.95 1.08 1.44; Si 1.38 1.48 -1.82; Si 0.65 -0.40 2.70; O 2.06 -0.24 1.92; O 0.41 0.80 -2.95; O -1.47 -2.74 -0.77; O 0.15 -2.00 -2.61; O 1.19 -3.06 -0.50; O 0.31 -1.95 2.94; Si -2.55 2.07 -1.38"}}}, "+1": {"mean_from_its_crystal_eV": {"r²SCAN": 2.19, "r²SCAN+rVV10": 2.12, "PBEsol": 2.32}, "mean_from_the_free_atom_eV": {"r²SCAN": -1.6, "r²SCAN+rVV10": -1.76, "PBEsol": -1.67, "HSE06": -1.46, "DD-PBE0": -1.51}, "r²SCAN_lowest_sites": {"cell 1": {"from_its_crystal_eV": 2.32, "charge_correction_in_that_eV": 0.42, "film's_bonds_changed": {"broken": {"Si–O": 1}}, "neighbours_Å": "O 1.45, O 1.62, O 1.63", "cell's_moment_μB": 1.0, "guest's_Hirshfeld_moment_μB": 0.01, "lowest_empty_level": {"over_the_film's_valence_edge_eV": 1.96, "share_on_the_guest": 0.01}, "atoms_within_3.6_Å_of_the_guest_xyz": "O -1.05 -0.52 0.85; O -0.21 1.45 -0.69; O 1.52 -0.58 -0.14; Si 0.97 2.47 0.02; O 0.90 2.10 1.57; Si 1.65 -2.31 -0.07; Si -1.42 -0.61 2.41; Si -1.76 1.89 -1.28; Si 2.86 0.35 -0.72; O -2.66 0.58 -1.33; O 0.53 -2.84 0.94; O 2.39 1.88 -0.46; O -0.65 0.58 3.21; O 1.20 -2.74 -1.55; Si -0.17 2.06 2.81"}, "cell 2": {"from_its_crystal_eV": 2.07, "charge_correction_in_that_eV": 0.39, "film's_bonds_changed": {"broken": {"Si–O": 1}}, "neighbours_Å": "O 1.44, O 1.60, O 1.62", "cell's_moment_μB": 1.0, "guest's_Hirshfeld_moment_μB": 0.01, "highest_filled_level": {"over_the_film's_valence_edge_eV": -0.52, "share_on_the_guest": 0.01}, "lowest_empty_level": {"over_the_film's_valence_edge_eV": 2.28, "share_on_the_guest": 0.01}, "atoms_within_3.6_Å_of_the_guest_xyz": "O -1.02 0.83 -0.60; O 0.07 -0.10 1.60; O 1.14 -0.64 -0.96; Si 1.88 0.54 -2.00; Si -1.32 0.70 2.39; Si 1.06 -2.29 -1.42; Si 1.43 -0.66 2.46; O -0.34 -2.84 -0.86; O 1.63 2.04 -1.46; Si -1.82 1.74 -1.64; O -2.66 0.22 1.64; O 2.72 -0.37 1.52; O -1.13 2.29 2.27"}}}, "+2": {"mean_from_its_crystal_eV": {"r²SCAN": 2.52, "r²SCAN+rVV10": 2.43, "PBEsol": 2.37}, "mean_from_the_free_atom_eV": {"r²SCAN": -1.28, "r²SCAN+rVV10": -1.45, "PBEsol": -1.61, "HSE06": -1.37, "DD-PBE0": -1.55}, "r²SCAN_lowest_sites": {"cell 1": {"from_its_crystal_eV": 2.68, "charge_correction_in_that_eV": 1.55, "film's_bonds_changed": "none", "neighbours_Å": "O 1.64, O 1.64, O 1.68, O 1.69", "cell's_moment_μB": 0, "atoms_within_3.6_Å_of_the_guest_xyz": "O -0.49 0.45 -1.50; O 1.06 -1.24 0.12; O 0.21 1.61 0.46; O -1.02 -0.72 1.13; Si -0.63 2.07 -0.96; Si 0.13 -1.94 1.37; Si 2.76 -0.99 -0.29; Si -2.36 0.04 1.89; O 3.02 0.46 0.38; O -2.58 1.43 1.12; Si 1.07 2.43 1.71; Si -0.90 -0.13 -3.04; O 0.85 -1.73 2.77; O 2.89 -0.69 -1.88; O -1.09 -1.71 -2.89; O 0.28 3.03 -1.81; O -0.42 -3.40 1.08"}, "cell 2": {"from_its_crystal_eV": 2.35, "charge_correction_in_that_eV": 1.55, "film's_bonds_changed": "none", "neighbours_Å": "O 1.57, O 1.60, O 1.60", "cell's_moment_μB": 0, "atoms_within_3.6_Å_of_the_guest_xyz": "O -0.87 -0.84 1.01; O 0.33 -0.61 -1.44; O 0.45 1.45 0.51; Si -1.31 0.03 2.47; O 2.10 1.24 -1.45; Si -0.47 -2.10 -1.89; Si 1.74 -0.08 -2.27; Si -0.33 2.07 1.96; Si 1.49 2.42 -0.53; Si -1.17 -2.58 0.82; O -0.27 -2.92 -0.51; O -2.03 -1.75 -2.02"}}}}, "doubts": ["Some of these results are doubtful; see the notes after them."], "notes_on_the_results": {"doubts": ["No lower charge than the stablest was tried."]}, "run_times": ["the guest's starting places, by geometry alone, 2 runs: 8 to 10 s each on 4 vCPUs (AMD EPYC 9755).", "relaxations with a learned potential, and not DFT, 12 runs (111 atoms): 3 to 19 s each on one shared H100.", "relaxations at each charge, in r²SCAN at the searches' cutoff, in our DFT code, 2 runs (111 atoms): 50 to 78 s each on one H100.", "single points in r²SCAN, then r²SCAN+rVV10, then PBEsol, with the search for lower states, in our DFT code, 8 runs (110 to 111 atoms): 52 to 237 s each on 8 vCPUs (AMD EPYC, AMD EPYC 9755).", "single points in HSE06, then DD-PBE0, with the search for lower states, in our DFT code, 2 runs (110 atoms): 16 to 18 s each on one H200.", "relaxations at each charge, in r²SCAN at the searches' cutoff, in our DFT code, 2 runs (111 atoms): 127 to 246 s each on 4 vCPUs (AMD EPYC 9755).", "single points in HSE06, then DD-PBE0, with the search for lower states, in our DFT code, 6 runs (111 atoms): 14 to 24 s each on one H100.", "relaxations of the film with the guest taken out, in r²SCAN at the searches' cutoff, in our DFT code, 2 runs (110 atoms): 292 to 311 s each on 4 vCPUs (AMD EPYC 9755).", "the free atom in r²SCAN, in our DFT code (1 atoms): 161 s on 8 vCPUs (AMD EPYC).", "the free atom in r²SCAN+rVV10, in our DFT code (1 atoms): 165 s on 8 vCPUs (AMD EPYC).", "the free atom in PBEsol, in our DFT code (1 atoms): 28 s on 8 vCPUs (AMD EPYC).", "the free atom in HSE06, in our DFT code (1 atoms): 61 s on 8 vCPUs (AMD EPYC).", "the free atom in DD-PBE0, in our DFT code (1 atoms): 32 s on 8 vCPUs (AMD EPYC 9755).", "the guest's own crystal, relaxed in r²SCAN, in our DFT code (2 atoms): 19 s on 8 vCPUs (AMD EPYC).", "the guest's own crystal, relaxed in r²SCAN+rVV10, in our DFT code (2 atoms): 23 s on 8 vCPUs (AMD EPYC).", "the guest's own crystal, relaxed in PBEsol, in our DFT code (2 atoms): 16 s on 8 vCPUs (AMD EPYC)."]}